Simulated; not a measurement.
{"formula": "CaCuGe2", "space_group": "Cmcm", "property": "orbital make-up of the electronic states", "method": {"name": "r²SCAN, with Löwdin's projections of the states", "program": "our DFT code", "known_error": "In our tests on 61 crystals, our DFT code and VASP agreed within 0.05 eV on a centre and 1 point on a share nine times in ten, but another choice of orbitals often changes a share by 10 to 60% of itself, and typically moves a centre by 0.1 eV, or by 0.3 for an early metal's d and 0.7 for a metal's p."}, "notes": ["Our DFT code projects the states on free atoms' orbitals, made orthogonal by Löwdin's method, and our own script averages over energy, so counts and shares are approximate.", "A shell's centre is the mean energy of the middle 80% of its filled states, over all its element's atoms, and its marks are the means around their 10% and 90% points. Its count includes its share of the bonds, so a formally empty shell has one too.", "Energies are from the Fermi level, and states are counted down to −12 eV, or −17 for Ge 4s and Ge 4p. A shell may have gaps between its marks, so its centre is a mean and needn't be a level. Weight in a distant band can pull a mark far out, and the centre too.", "Densities of states are of both spins, and are converged to about 5%, except beside narrow peaks and in dips. Those at the Fermi level are averaged over about 0.1 eV, so beside a steep edge they take in its tail.", "The rest of the states lies in shells that aren't named, such as most elements' outer s, or in no orbital, as between the atoms. Most metals' empty p shells aren't projected on, so their neighbours' counts and shares take in part of that weight.", "The empty d shell of Ca is projected on for the shares, and not for the counts.", "The d shell of Ca is wide enough to take in part of the neighbours' states, so its weight at the Fermi level can be too high."], "structure": {"cell": {"a": 4.239, "b": 17.847, "c": 4.03}, "sites": [["Ca", "4c", 0, 0.106, 0.25], ["Cu", "4c", 0, 0.328, 0.25], ["Ge", "4c", 0, 0.4603, 0.25], ["Ge", "4c", 0, 0.7514, 0.25]], "relaxed_in": "r²SCAN", "starting_structure": "a calculated one from the Alexandria database"}, "values": {"filled_shells": {"Cu 3d": {"electrons_per_atom": 9.7, "centre_eV": -3.65, "lower_mark_eV": -4.5, "upper_mark_eV": -2.5}, "Ge 4s": {"electrons_per_atom": 1.5, "centre_eV": -8.75, "lower_mark_eV": -11.3, "upper_mark_eV": -3.1}, "Ge 4p": {"electrons_per_atom": 3.3, "centre_eV": -3.17, "lower_mark_eV": -7.4, "upper_mark_eV": -0.8}}, "states_at_the_fermi_level_per_eV_per_atom": 0.27, "mean_states_per_eV_per_atom_in_ranges_from_the_fermi_level": {"−1.5 to 0 eV": 0.39, "−0.3 to 0 eV": 0.28, "0 to 0.3 eV": 0.27, "0 to 1.5 eV": 0.25}, "shares_at_the_fermi_level_percent": {"Ge 4p": 54, "Ca 3d": 22, "Cu 3d": 10, "Ge 4s": 8, "the rest": 6}, "states_at_the_fermi_level_per_eV_per_atom_of_its_element": {"Ca 3d": 0.23, "Cu 3d": 0.11, "Ge 4s": 0.042, "Ge 4p": 0.29}}, "ground_state": {"method": "r²SCAN", "program": "our DFT code", "energy_above_hull_meV_per_atom": 21, "magnetic_order": "none"}, "notes_on_the_results": {"notes": ["Within 1.5 eV of the Fermi level the density of states, per eV and atom and averaged over about 0.1 eV, is highest (0.55) at −1.45 eV. Within 1.5 eV of the Fermi level it is lowest (0.18) at +0.85 eV."]}, "run_times": {"this_property": ["Our DFT code, r²SCAN single point with density of states, 2 runs (8 atoms, 9×9×9 k-mesh, 16×16×16 k-mesh for the density of states): 35 to 43 s each on 16 vCPUs (AMD EPYC).", "Of these, the runs added for the analysis of the shells (methods run: r²SCAN) used 11 vCPU-minutes.", "Of these, the runs added for the analysis of the Fermi level (methods run: r²SCAN) used 9.3 vCPU-minutes.", "A calculation may also rest on runs that weren't added for it."]}}